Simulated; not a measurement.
{"material": "amorphous SiO₂/largely crystalline HfO₂ with an oxide layer of 50% Na and 50% Zr", "family": "dipole layers between amorphous silica and largely crystalline hafnia", "design": {"dopant": "Zr", "codopant": "Na", "share": 50}, "added_cations_1e14_per_cm2": {"Na": 3.63, "Zr": 3.63}, "method": "Learned potentials made this structure. NEP89 quenched the two films, and PET-MAD relaxed them, and then, with every mass set to 25 u, melted the middle of the stack at 5000 K, held it at 3200 K for 4.5 ps, cooled it to 1400 K in 9 ps and then to 100 K, and relaxed it. r²SCAN at 500 eV (PAW, Γ point, dipole correction) then relaxed it for up to 12 steps, towards 0.12 eV/Å. Atoms tagged 0 stayed where the potentials put them, and those tagged 2 moved as one body. The undoped stacks' and crystalline oxides' values were calculated beforehand in the DFT code, with the same PAW files. A threshold shift is the vacuum step of a blank, which is the same stack with a layer of HfO₂, less this stack's.", "check_against_measurements": "This method missed its check: for six elements, differences between mean shifts were 0.32 V off, where 0.25 was allowed and predicting no change gives 0.44. That supports a large change's direction, and not its size. The other quantities are unchecked. No measured shift was compared for Na. No measured shift was compared for Zr.", "limits": "There is no silicon channel, gate metal or fixed charge, and the layer was put at the interface by hand. The potentials have no explicit long-range electrostatics. PET-MAD's energies favour large dipoles more than r²SCAN's do, so it probably exaggerates differences between layers. The slab's free faces can set its gap. The melt's height is fixed by an assumed volume for each oxide, which the added thickness mostly repeats.", "note": "This is one small glass. Its step scatters from glass to glass by 0.6 to 1.2 V, depending on the layer, so only the mean of many is a prediction. A state's shares are as the DFT code divides it among the atoms, and another division would give other shares.", "zero_of_the_shifts": "The blank only adds HfO₂ to HfO₂, which should shift nothing, yet its vacuum step lies 0.26 ± 0.05 V from that of the stack with no layer, for an unknown cause. So the zero of these shifts is unsure by about that much, and those from the blank were mostly more negative than the measured ones.", "threshold_shift_of_all_cells_V": {"mean": -0.966, "standard_error": 0.083, "cells": 127, "mean_from_the_stack_with_no_layer": -0.701}, "r2SCAN": {"vacuum_step_hafnia_less_silica_eV": -1.038, "slab_gap_eV": 4.114, "highest_filled_state_shares": {"O": 0.95, "Si": 0.0, "Hf": 0.04, "Na": 0.0, "Zr": 0.01}, "lowest_empty_state_shares": {"O": 0.35, "Si": 0.02, "Hf": 0.06, "Na": 0.01, "Zr": 0.56}, "threshold_shift_V": -0.533, "largest_force_left_eV_per_angstrom": 0.1, "dopants": {"Na": {"effective_coordination_number": 3.96, "oxygen_bond_angstrom": 2.37, "share_of_its_oxygens_on_Si": 0.64, "share_of_its_oxygens_on_Hf": 0.43}, "Zr": {"effective_coordination_number": 5.08, "oxygen_bond_angstrom": 2.074, "share_of_its_oxygens_on_Si": 0.39, "share_of_its_oxygens_on_Hf": 0.5}}, "Si_O_Si_bridges": 44, "oxygens_on_one_Si": 9, "O_O_bonds": 0}, "structure_from_the_learned_potentials": {"cell_angstrom": [10.5, 10.5, 28.0], "elements": "O Si Si O O Si Si O O Si O O O O O O Si Si O O O O O Si O O O O O Si O O Si Si Si O O O O O Si O Si O O Si O Si O O O O O O Si Si Si O Si O Si O O O O O Si Si Si O O O O O O O Hf O O Hf Hf O Hf O Hf O O Hf O O O Hf O O Hf O Hf O O Hf O O O O Hf O O O Hf Hf O O O Hf O Hf O Hf O O O Hf O Hf O Hf O O O Hf O O Hf O O Hf O Hf O O O Hf O O O O O Na Zr Zr O Na O O Zr Na Na O O O Zr O", "tags": "011101101001001000001100111100000101100011010011010001100011010011011000122121121211212112122221111211222212211222212111211221121211122122112122111111111111111111", "positions_angstrom": [[3.617, 1.126, 7.19], [9.179, 0.947, 11.748], [6.664, 0.247, 10.777], [7.277, 0.635, 9.336], [2.63, 7.328, 5.363], [6.439, 4.649, 11.054], [3.584, 1.052, 11.022], [6.095, 4.151, 5.6], [7.817, 6.5, 15.357], [1.507, 3.139, 5.986], [9.418, 0.23, 5.817], [2.017, 8.173, 9.9], [2.141, 4.634, 5.747], [0.182, 6.115, 5.809], [6.162, 3.299, 10.047], [10.441, 2.784, 5.653], [6.279, 2.517, 5.79], [1.749, 6.162, 6.139], [7.219, 9.412, 6.668], [8.988, 1.961, 7.74], [2.755, 10.244, 11.482], [9.441, 9.851, 11.972], [2.459, 2.173, 5.089], [8.832, 9.543, 6.769], [2.848, 4.334, 13.376], [4.367, 8.175, 10.952], [8.168, 4.937, 10.339], [0.004, 5.323, 10.794], [9.32, 8.074, 6.373], [2.61, 7.685, 8.458], [4.846, 8.746, 6.13], [6.202, 2.205, 7.389], [6.778, 5.261, 6.59], [8.525, 7.855, 14.734], [9.443, 6.507, 6.745], [9.635, 1.293, 10.21], [5.107, 0.563, 10.777], [1.699, 2.822, 7.58], [9.465, 6.393, 8.376], [7.808, 2.2, 5.338], [8.41, 8.577, 11.742], [6.01, 6.173, 10.43], [3.26, 8.761, 5.906], [8.998, 7.512, 10.686], [5.09, 1.649, 5.073], [9.194, 1.832, 6.115], [2.895, 1.617, 9.675], [2.821, 8.637, 11.275], [9.324, 9.931, 8.268], [4.957, 4.46, 11.914], [3.969, 6.852, 8.772], [2.619, 8.9, 7.384], [6.53, 4.688, 8.09], [2.165, 7.973, 12.597], [4.203, 3.466, 12.958], [3.077, 2.262, 8.217], [6.088, 8.315, 7.036], [6.265, 6.781, 6.546], [9.292, 6.074, 9.965], [9.791, 2.151, 12.616], [3.602, 1.123, 5.559], [3.524, 2.141, 12.191], [8.343, 5.433, 6.246], [1.749, 6.509, 7.746], [7.018, 9.198, 11.137], [8.072, 7.892, 13.151], [5.746, 3.326, 8.467], [8.819, 0.848, 8.89], [5.181, 7.374, 9.762], [5.972, 8.356, 8.668], [3.092, 10.142, 5.056], [4.138, 3.494, 8.317], [4.108, 6.134, 19.053], [0.316, 7.93, 20.92], [0.365, 9.681, 22.875], [9.41, 9.678, 19.192], [1.731, 9.679, 21.4], [7.388, 4.342, 12.447], [7.527, 1.094, 11.9], [6.98, 2.672, 21.419], [0.188, 8.09, 18.822], [5.569, 0.927, 20.93], [7.966, 2.824, 17.463], [6.913, 0.966, 17.294], [9.572, 4.424, 22.511], [3.855, 7.876, 17.312], [8.424, 9.677, 22.941], [0.168, 4.28, 18.791], [9.5, 2.516, 18.771], [8.091, 4.422, 21.132], [6.728, 2.731, 19.243], [6.98, 6.174, 21.418], [3.167, 9.677, 22.935], [8.426, 6.177, 22.94], [1.731, 2.678, 21.398], [6.717, 9.71, 19.269], [5.236, 7.933, 18.846], [1.34, 8.158, 17.196], [3.777, 4.445, 17.18], [6.983, 9.674, 21.414], [1.428, 0.916, 17.246], [1.518, 9.709, 19.246], [5.61, 2.673, 22.891], [5.564, 4.422, 20.932], [1.73, 6.179, 21.4], [2.846, 7.93, 21.116], [9.019, 4.778, 17.831], [8.094, 7.924, 21.127], [9.57, 7.926, 22.51], [5.255, 4.43, 18.776], [6.68, 6.121, 19.228], [5.566, 7.918, 20.932], [8.424, 2.672, 22.944], [9.572, 0.926, 22.509], [5.611, 6.171, 22.891], [2.849, 9.697, 17.381], [0.314, 4.428, 20.919], [5.41, 0.963, 18.744], [9.557, 0.342, 17.064], [2.893, 9.537, 15.388], [0.367, 2.679, 22.876], [2.767, 2.662, 17.485], [6.576, 4.365, 17.121], [4.313, 4.427, 22.513], [5.609, 9.675, 22.882], [0.106, 1.268, 15.574], [0.497, 10.278, 14.438], [2.848, 0.927, 21.114], [1.518, 2.683, 19.191], [4.313, 7.926, 22.513], [1.189, 6.186, 19.13], [6.549, 7.983, 17.362], [0.094, 0.786, 18.819], [2.844, 4.431, 21.117], [0.366, 6.177, 22.877], [7.99, 9.551, 17.574], [0.319, 0.932, 20.919], [4.314, 0.926, 22.511], [8.907, 2.465, 15.698], [4.199, 2.677, 18.999], [8.097, 0.925, 21.124], [7.661, 6.225, 17.341], [3.168, 2.678, 22.927], [3.167, 6.18, 22.932], [4.236, 9.758, 18.93], [1.252, 4.414, 17.115], [3.993, 1.041, 17.105], [2.19, 5.65, 11.545], [1.459, 8.437, 14.541], [2.661, 6.248, 17.442], [9.07, 7.617, 17.778], [6.529, 4.604, 14.575], [1.746, 2.576, 15.392], [10.388, 4.755, 13.677], [9.355, 4.138, 12.127], [7.145, 1.019, 14.693], [3.546, 1.107, 14.598], [5.036, 2.89, 14.183], [2.176, 6.372, 15.387], [10.131, 7.676, 14.766], [1.489, 4.555, 14.807], [8.03, 9.213, 15.495]]}, "structure_after_r2SCAN": {"cell_angstrom": [10.5, 10.5, 28.0], "elements": "O Si Si O O Si Si O O Si O O O O O O Si Si O O O O O Si O O O O O Si O O Si Si Si O O O O O Si O Si O O Si O Si O O O O O O Si Si Si O Si O Si O O O O O Si Si Si O O O O O O O Hf O O Hf Hf O Hf O Hf O O Hf O O O Hf O O Hf O Hf O O Hf O O O O Hf O O O Hf Hf O O O Hf O Hf O Hf O O O Hf O Hf O Hf O O O Hf O O Hf O O Hf O Hf O O O Hf O O O O O Na Zr Zr O Na O O Zr Na Na O O O Zr O", "tags": "011101101001001000001100111100000101100011010011010001100011010011011000122121121211212112122221111211222212211222212111211221121211122122112122111111111111111111", "positions_angstrom": [[3.617, 1.126, 7.19], [9.17, 0.875, 11.744], [6.64, 0.252, 10.711], [7.274, 0.671, 9.293], [2.63, 7.328, 5.363], [6.414, 4.649, 11.004], [3.564, 1.062, 10.988], [6.095, 4.151, 5.6], [7.764, 6.511, 15.114], [1.507, 3.139, 5.986], [9.418, 0.23, 5.817], [2.009, 8.183, 9.883], [2.141, 4.634, 5.747], [0.182, 6.115, 5.809], [6.16, 3.274, 10.035], [10.441, 2.784, 5.653], [6.279, 2.517, 5.79], [1.749, 6.162, 6.139], [7.219, 9.412, 6.668], [8.988, 1.961, 7.74], [2.76, 10.254, 11.472], [9.413, 9.783, 11.845], [2.459, 2.173, 5.089], [8.832, 9.543, 6.769], [2.688, 4.461, 13.085], [4.369, 8.199, 10.932], [8.119, 4.927, 10.33], [-0.034, 5.216, 10.695], [9.32, 8.074, 6.373], [2.61, 7.685, 8.458], [4.846, 8.746, 6.13], [6.202, 2.205, 7.389], [6.778, 5.261, 6.59], [8.523, 7.819, 14.494], [9.443, 6.507, 6.745], [9.608, 1.341, 10.228], [5.091, 0.594, 10.731], [1.699, 2.822, 7.58], [9.465, 6.393, 8.376], [7.808, 2.2, 5.338], [8.35, 8.544, 11.61], [6.043, 6.203, 10.404], [3.26, 8.761, 5.906], [9.005, 7.48, 10.609], [5.09, 1.649, 5.073], [9.194, 1.832, 6.115], [2.85, 1.601, 9.651], [2.824, 8.65, 11.253], [9.324, 9.931, 8.268], [4.896, 4.543, 11.78], [3.969, 6.852, 8.772], [2.619, 8.9, 7.384], [6.53, 4.688, 8.09], [2.146, 7.949, 12.518], [4.061, 3.604, 12.805], [3.077, 2.262, 8.217], [6.088, 8.315, 7.036], [6.265, 6.781, 6.546], [9.269, 6.031, 9.933], [9.773, 2.016, 12.711], [3.602, 1.123, 5.559], [3.504, 2.186, 12.118], [8.343, 5.433, 6.246], [1.749, 6.509, 7.746], [6.985, 9.196, 10.994], [7.922, 7.85, 12.972], [5.746, 3.326, 8.467], [8.827, 0.854, 8.887], [5.181, 7.385, 9.757], [5.972, 8.356, 8.668], [3.092, 10.142, 5.056], [4.138, 3.494, 8.317], [4.066, 6.251, 18.727], [0.246, 8.078, 20.57], [0.295, 9.829, 22.525], [9.364, 9.83, 18.772], [1.661, 9.827, 21.05], [7.318, 4.215, 12.402], [7.513, 1.071, 11.857], [6.91, 2.82, 21.068], [0.142, 8.24, 18.456], [5.498, 1.075, 20.58], [7.926, 2.925, 17.118], [6.822, 1.094, 16.979], [9.501, 4.571, 22.16], [3.733, 8.021, 17.04], [8.353, 9.825, 22.59], [0.097, 4.419, 18.468], [9.438, 2.676, 18.474], [8.021, 4.57, 20.782], [6.653, 2.867, 18.91], [6.909, 6.321, 21.068], [3.096, 9.825, 22.584], [8.355, 6.325, 22.59], [1.66, 2.826, 21.047], [6.649, 9.835, 18.93], [5.172, 8.089, 18.506], [1.206, 8.389, 16.765], [3.727, 4.568, 16.85], [6.913, 9.822, 21.064], [1.345, 1.074, 16.872], [1.461, 9.862, 18.896], [5.539, 2.821, 22.54], [5.494, 4.57, 20.582], [1.659, 6.327, 21.05], [2.776, 8.078, 20.766], [8.963, 4.892, 17.519], [8.024, 8.072, 20.776], [9.5, 8.073, 22.16], [5.209, 4.539, 18.441], [6.61, 6.254, 18.918], [5.495, 8.066, 20.581], [8.354, 2.82, 22.593], [9.502, 1.074, 22.159], [5.54, 6.319, 22.541], [2.785, 9.873, 17.052], [0.244, 4.576, 20.568], [5.346, 1.103, 18.407], [9.405, 0.666, 16.727], [2.903, 9.662, 15.083], [0.297, 2.826, 22.526], [2.702, 2.79, 17.161], [6.513, 4.479, 16.809], [4.243, 4.574, 22.162], [5.539, 9.823, 22.531], [-0.037, 1.437, 15.148], [0.406, 10.302, 14.256], [2.778, 1.075, 20.764], [1.454, 2.824, 18.849], [4.243, 8.074, 22.162], [1.143, 6.342, 18.781], [6.474, 8.108, 17.028], [0.035, 0.954, 18.45], [2.774, 4.579, 20.766], [0.296, 6.325, 22.526], [7.923, 9.726, 17.206], [0.249, 1.08, 20.568], [4.244, 1.073, 22.16], [8.78, 2.71, 15.322], [4.116, 2.811, 18.67], [8.026, 1.073, 20.773], [7.61, 6.342, 17.088], [3.097, 2.826, 22.577], [3.097, 6.328, 22.581], [4.173, 9.915, 18.595], [1.2, 4.542, 16.797], [3.92, 1.191, 16.774], [2.046, 5.804, 11.356], [1.4, 8.505, 14.424], [2.64, 6.338, 17.165], [9.014, 7.696, 17.522], [6.185, 5.055, 14.363], [1.619, 2.717, 15.029], [10.235, 4.803, 13.488], [9.299, 4.036, 12.012], [6.939, 2.197, 13.879], [3.527, 1.196, 14.375], [4.88, 3.146, 14.082], [2.185, 6.47, 15.14], [10.112, 7.57, 14.414], [1.373, 4.704, 14.574], [8.15, 9.19, 15.264]]}, "run_times": ["melt and quench of 2 cells with the learned potential PET-MAD, 64 runs (162 atoms): 2,088 to 6,656 s each on 4 vCPUs (AMD EPYC, Intel Xeon).", "r²SCAN relaxation, 127 runs (162 atoms): 109 to 982 s each on 16 vCPUs (AMD EPYC, Intel Xeon).", "HSE06 single point, 4 runs (162 atoms): 477 to 1,001 s each on 16 vCPUs (AMD EPYC, Intel Xeon)."]}